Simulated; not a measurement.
{"series": "Nb in the voids of amorphous mononitrides", "what_changes": "the metal", "about": "These values are gathered from the members' own records, and the series may have further members that aren't given here. A pair of members is compared in the methods that have both. The methods disagree on it if two put it in opposite orders, each by more than any stated margin, and it's otherwise too close to tell if one is within that margin. Signs are counted likewise. A percentage is null where the mean size is within the margin. Agreement between methods doesn't show that they're right.", "quantities": [{"quantity": "the mean solution energy of an extra atom that was put into a void, against its element, in eV", "methods_and_checks": ["Plane-wave PAW DFT, on paths that a learned potential proposed, in cells of 100 to 120 atoms that learned potentials quenched. The other methods are single points on them, and PBEsol's and RPBE's are scaled to their own volumes. This missed its check. It rests on three loose measurements of Cu's activation energy, with a mark of 25% on average. The last probably includes the energy of solution, and our mean top over the element is 58% under it. We found no value that we could use for amorphous Ta–N, Ta–Si–N, Ti–Si–N, W–N or a carbide. In 32 scored cases in metallic glasses the same barrier was on average 53% off, and too low in all. So these single hops' barriers and rates shouldn't be taken for those of long-range diffusion. No solution energy was checked. Sites differ, so in nitrides and carbides a case's mean solution energy has a standard error of about 0.24 eV (34% of its typical size), and its mean barrier one of 0.23 eV (18%). In other hosts those are 0.16 eV (26%) and 0.18 eV (16%)."], "members": [{"member": "amorphous TiN", "note": "3 of 4 places gave a value. Its record has doubts on 2 of 4 places.", "PBEsol": 0.09, "RPBE": 0.54}, {"member": "amorphous VN"}, {"member": "amorphous NbN", "note": "In 1 of 6 places it took a host atom's site. Its record has doubts on 3 of 6 places.", "r²SCAN": -0.18, "PBEsol": -0.53, "RPBE": 0.07}, {"member": "amorphous MoN"}, {"member": "amorphous TaN", "r²SCAN": 0.17, "PBEsol": -0.3}, {"member": "amorphous WN", "PBEsol": -1.72, "RPBE": -1.02}]}, {"quantity": "the mean barrier of the lowest single hop that was found from where it came to rest, in eV", "methods_and_checks": ["Plane-wave PAW DFT, on paths that a learned potential proposed, in cells of 100 to 120 atoms that learned potentials quenched. The other methods are single points on them, and PBEsol's and RPBE's are scaled to their own volumes. This missed its check. It rests on three loose measurements of Cu's activation energy, with a mark of 25% on average. The last probably includes the energy of solution, and our mean top over the element is 58% under it. We found no value that we could use for amorphous Ta–N, Ta–Si–N, Ti–Si–N, W–N or a carbide. In 32 scored cases in metallic glasses the same barrier was on average 53% off, and too low in all. So these single hops' barriers and rates shouldn't be taken for those of long-range diffusion. No solution energy was checked. Sites differ, so in nitrides and carbides a case's mean solution energy has a standard error of about 0.24 eV (34% of its typical size), and its mean barrier one of 0.23 eV (18%). In other hosts those are 0.16 eV (26%) and 0.18 eV (16%)."], "members": [{"member": "amorphous TiN", "note": "3 of 4 places gave a value. Its record has doubts on 2 of 4 places.", "PBEsol": 2.22, "RPBE": 2.15}, {"member": "amorphous VN"}, {"member": "amorphous NbN", "note": "In 1 of 6 places it took a host atom's site. Its record has doubts on 3 of 6 places.", "r²SCAN": 1.99, "PBEsol": 1.96, "RPBE": 1.78}, {"member": "amorphous MoN", "note": "Its record has doubts on 1 of 6 places.", "r²SCAN": 1.48, "PBEsol": 1.67, "RPBE": 1.42}, {"member": "amorphous TaN", "r²SCAN": 1.51, "PBEsol": 1.56, "RPBE": 1.39}, {"member": "amorphous WN", "r²SCAN": 1.33, "PBEsol": 1.39, "RPBE": 1.25}]}, {"quantity": "the mean energy at that hop's top, against the guest's element, in eV", "methods_and_checks": ["Plane-wave PAW DFT, on paths that a learned potential proposed, in cells of 100 to 120 atoms that learned potentials quenched. The other methods are single points on them, and PBEsol's and RPBE's are scaled to their own volumes. This missed its check. It rests on three loose measurements of Cu's activation energy, with a mark of 25% on average. The last probably includes the energy of solution, and our mean top over the element is 58% under it. We found no value that we could use for amorphous Ta–N, Ta–Si–N, Ti–Si–N, W–N or a carbide. In 32 scored cases in metallic glasses the same barrier was on average 53% off, and too low in all. So these single hops' barriers and rates shouldn't be taken for those of long-range diffusion. No solution energy was checked. Sites differ, so in nitrides and carbides a case's mean solution energy has a standard error of about 0.24 eV (34% of its typical size), and its mean barrier one of 0.23 eV (18%). In other hosts those are 0.16 eV (26%) and 0.18 eV (16%)."], "members": [{"member": "amorphous TiN", "note": "3 of 4 places gave a value. Its record has doubts on 2 of 4 places.", "PBEsol": 2.31, "RPBE": 2.69}, {"member": "amorphous VN"}, {"member": "amorphous NbN", "note": "In 1 of 6 places it took a host atom's site. Its record has doubts on 3 of 6 places.", "r²SCAN": 1.81, "PBEsol": 1.44, "RPBE": 1.85}, {"member": "amorphous MoN"}, {"member": "amorphous TaN", "r²SCAN": 1.67, "PBEsol": 1.26, "RPBE": 1.75}, {"member": "amorphous WN", "r²SCAN": 0.05, "PBEsol": -0.33, "RPBE": 0.24}]}]}